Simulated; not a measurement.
{"formula": "SrPdAu", "space_group": "Imma", "property": "electric field gradients and quadrupole couplings", "method": {"name": "r²SCAN", "program": "our DFT code", "known_error": "These runs use's own PAW data, which differ from the ground state's."}, "notes": ["The gradients are for atoms at rest. Vzz is the tensor's principal value of largest size. A coupling is the size of eQVzz/h, for the isotope's tabulated quadrupole moment Q (Stone, IAEA, INDC(NDS)-0833, 2021).", "Spin–orbit coupling is left out, which can move the gradients at and beside Au. In our tests it moved some heavy elements' by next to nothing, and Bi's in Bi₂Se₃ by over half."], "caution": "Some of these results are doubtful; see the notes after them.", "values": {"sites": {"Sr": {"Vzz_1e21_V_per_m2": 0.33, "asymmetry": 0.08, "isotope": "87Sr", "quadrupole_coupling_size_MHz": 2.45, "highest_NQR_line_MHz": 0.409}, "Pd": {"Vzz_1e21_V_per_m2": -10.7, "asymmetry": 0.09, "isotope": "105Pd", "quadrupole_coupling_size_MHz": 171, "highest_NQR_line_MHz": 51.2}, "Au": {"Vzz_1e21_V_per_m2": -29.8, "asymmetry": 0.05, "Vzz_axis": "at 36° to its shortest bond (to Au)", "isotope": "197Au", "quadrupole_coupling_size_MHz": 394, "highest_NQR_line_MHz": 197}}}, "structure": {"cell": {"a": 5.639, "b": 5.708, "c": 7.968}, "sites": [["Sr", "4e", 0, 0.25, 0.6265], ["Pd", "4a", 0, 0, 0], ["Au", "4c", 0.25, 0.25, 0.25]], "relaxed_in": "r²SCAN", "starting_structure": "a calculated one from the Alexandria database"}, "ground_state": {"method": "r²SCAN", "program": "our DFT code", "energy_above_hull_meV_per_atom": 20, "magnetic_order": "none"}, "notes_on_the_results": {"notes": ["Among the atoms of Au, Vzz lies along 2 different directions.", "By Löwdin's projections in our DFT code, Au's d orbitals hold 9.65 electrons, and dxy + dx²−y² − (dxz + dyz)/2 − dz² is +0.02, with z along the axis of Vzz. These counts move charge from anions to cations, so they compare only between sites with like neighbours, and to about 0.03 electron. A positive imbalance makes Vzz more positive, but uneven p orbitals, which aren't counted, often outweigh it.", "The gradient at Pd is what is left of large parts that cancel. In our repeats of gradients over 0.3 × 10²¹ V/m² that passed our other checks, our DFT code's and VASP's sizes differed by over a quarter at 3 of 36 sites of Pd.", "The gradient at Au is less sure than the known error says. Those of linear gold(I) were 11 to 38% too small, and those of square-planar gold(III) up to 1.9 mm/s off, most of all where the measured one is near zero.", "At Sr and Pd, a coarser mesh of k-points may change the gradient by up to a quarter, or by 0.04 × 10²¹ V/m² where it is small."]}, "run_times": {"this_property": ["Our DFT code, r²SCAN single point with electric field gradients (6 atoms, 15×15×15 k-mesh): 74 s on 4 vCPUs (Intel Xeon).", "Our DFT code, r²SCAN single point with electric field gradients on a coarser k-mesh as a check (6 atoms, 11×11×11 k-mesh): 18 s on 4 vCPUs (Intel Xeon).", "Our DFT code, r²SCAN single point (6 atoms, 9×9×9 k-mesh): 24 s on 4 vCPUs (AMD EPYC).", "Together these used 7.7 vCPU-minutes."]}}